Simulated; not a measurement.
{"formula": "MgHf4Ir5", "space_group": "P4/mmm", "property": "electric field gradients and quadrupole couplings", "method": {"name": "r²SCAN", "program": "dft", "known_error": "These runs use's own PAW data, which differ from the ground state's."}, "notes": ["The gradients are for atoms at rest. Vzz is the tensor's principal value of largest size. A coupling is the size of eQVzz/h, for the isotope's tabulated quadrupole moment Q (Stone, IAEA, INDC(NDS)-0833, 2021). A site's number counts its element's sites in the structure's order.", "Spin–orbit coupling is left out, which can move the gradients at and beside Hf and Ir. In our tests it moved some heavy elements' by next to nothing, and Bi's in Bi₂Se₃ by over half."], "caution": "Some of these results are doubtful; see the notes after them.", "values": {"sites": {"Mg": {"Vzz_1e21_V_per_m2": -0.03}, "Hf1": {"Vzz_1e21_V_per_m2": 6.91, "asymmetry": 0.0, "isotope": "177Hf", "quadrupole_coupling_size_MHz": 563, "highest_NQR_line_MHz": 121}, "Hf2": {"Vzz_1e21_V_per_m2": 5.54, "asymmetry": 0.0, "isotope": "177Hf", "quadrupole_coupling_size_MHz": 451, "highest_NQR_line_MHz": 96.7}, "Ir1": {"Vzz_1e21_V_per_m2": -7.12, "asymmetry": 0.0, "Vzz_axis": "along c (towards a neighbouring Ir)", "isotope": "191Ir", "quadrupole_coupling_size_MHz": 140, "highest_NQR_line_MHz": 70.2}, "Ir2": {"Vzz_1e21_V_per_m2": -14.3, "asymmetry": 0.0, "Vzz_axis": "along c (towards a neighbouring Ir)", "isotope": "191Ir", "quadrupole_coupling_size_MHz": 282, "highest_NQR_line_MHz": 141}, "Ir3": {"Vzz_1e21_V_per_m2": -9.09, "asymmetry": 0.0, "Vzz_axis": "along c (towards a neighbouring Ir)", "isotope": "191Ir", "quadrupole_coupling_size_MHz": 179, "highest_NQR_line_MHz": 89.6}}}, "structure": {"cell": {"a": 3.325, "c": 15.37}, "sites": [["Mg", "1a", 0, 0, 0], ["Hf", "2g", 0, 0, 0.1922], ["Hf", "2g", 0, 0, 0.3982], ["Ir", "1d", 0.5, 0.5, 0.5], ["Ir", "2h", 0.5, 0.5, 0.1], ["Ir", "2h", 0.5, 0.5, 0.299]], "relaxed_in": "r²SCAN", "starting_structure": "a calculated one from the Alexandria database"}, "ground_state": {"method": "r²SCAN", "program": "dft", "energy_above_hull_meV_per_atom": 75, "magnetic_order": "none"}, "notes_on_the_results": {"notes": ["By Löwdin's projections in the DFT code, Ir1's d orbitals hold 8.01 electrons, and dxy + dx²−y² − (dxz + dyz)/2 − dz² is +0.10, with z along the axis of Vzz; Ir2's d orbitals hold 8.22 electrons, and dxy + dx²−y² − (dxz + dyz)/2 − dz² is +0.05, with z along the axis of Vzz; Ir3's d orbitals hold 8.01 electrons, and dxy + dx²−y² − (dxz + dyz)/2 − dz² is +0.10, with z along the axis of Vzz. These counts move charge from anions to cations, so they compare only between sites with like neighbours, and to about 0.03 electron. A positive imbalance makes Vzz more positive, but uneven p orbitals, which aren't counted, often outweigh it.", "The gradient at Ir1, Ir2 and Ir3 is less sure than the known error says.", "At Mg, Hf1 and Hf2, a coarser mesh of k-points may change the gradient by up to a quarter, or by 0.04 × 10²¹ V/m² where it is small.", "At Mg the asymmetry comes out as 0.00, and 25Mg's coupling and highest NQR line as 0.144 and 0.043 MHz. Only Vzz is given as a value, and it shows only that the gradient is near zero, since in a metal so small a one may be mostly the k-mesh's noise."]}, "run_times": {"this_property": ["r²SCAN single point with electric field gradients (10 atoms, 2,352 k-points): 3.6 min on 4 vCPUs (Intel Xeon).", "r²SCAN single point with electric field gradients on a coarser k-mesh as a check (10 atoms, 1,176 k-points): 48 s on 4 vCPUs (Intel Xeon).", "r²SCAN single point (10 atoms, 512 k-points): 60 s on 4 vCPUs (Intel Xeon).", "Together these used 22 vCPU-minutes."]}}